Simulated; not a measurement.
{"formula": "CrAs", "space_group": "Pnma", "property": "relaxed structure and ground state", "method": {"name": "BEEF-vdW", "program": "VASP 6.6.1", "in_general": "The crystal is relaxed with density functional theory in VASP, a plane-wave PAW code, using BEEF-vdW, a nonlocal van der Waals functional that was trained on molecules, solids and surfaces, with spin. DFT starts from a learned potential's guess (PET-MAD or PET-OMat) where that lies near the starting structure, and from the starting structure too where the guess goes far. A few collinear magnetic orders are tried wherever a moment survives, and the relaxation keeps the starting symmetry unless such an order lowers it. All this is at 0 K, for perfectly ordered crystals, without zero-point energy, spin–orbit coupling or a Hubbard U. VASP gives the energies, forces and stresses, and our own optimiser moves the atoms and the cell, with the stress corrected for the finite cutoff."}, "caution": "Some of these results are doubtful; see the notes after them.", "structure": {"cell": {"a": 5.683, "b": 3.69, "c": 6.244}, "sites": [["Cr", "4c", 0.0046, 0.25, 0.2187], ["As", "4c", 0.2163, 0.25, 0.5862]], "relaxed_in": "BEEF-vdW", "starting_structure": "a measured one from the Crystallography Open Database", "before_relaxation": {"space_group": "Pnma", "cell": {"a": 5.741, "b": 3.486, "c": 6.222}, "sites": [["Cr", "4c", 0.01, 0.25, 0.19], ["As", "4c", 0.2, 0.25, 0.58]]}}, "values": {"volume_Å3_per_atom": 16.37, "density_g_per_cm3": 6.44, "formation_energy_eV_per_atom": -0.185, "band_gap_eV": 0.0, "magnetic_order": "antiferromagnetic", "net_spin_moment_μB_per_formula_unit": 0.0, "largest_atomic_spin_moment_μB": 2.58}, "measured": ["Measured at an unlisted temperature: a = 5.741 Å, b = 3.486 Å and c = 6.222 Å (Wyckoff, Crystal Structures, volume 1, 1963; COD 9008929). The relaxed volume is 5.2% larger. In the measured cell, the relaxed fractional coordinates put every atom within 0.19 Å of its measured place."], "notes_on_the_results": {"notes": ["Relaxed CrAs: space group Pnma, 8 atoms in the primitive cell, 16.37 Å³ per atom, 6.44 g/cm³", "Neighbours: Cr has 6 As at 2.51 to 2.59 Å and 2 Cr at 2.87 Å [CrAs₆ octahedron, angles 79 to 99°]. As has 6 Cr at 2.51 to 2.59 Å.", "Formation energy: −0.185 eV per atom, from antiferromagnetic bcc Cr (space group Im-3m) and grey As (space group R-3m).", "Magnetism: antiferromagnetic, with no net moment. Spins are opposed in half of the Cr–Cr pairs at 2.87 Å and in all at 3.30 Å. The spins form (101) layers 1.8 to 2.4 Å apart, two up and two down. The moments within atomic spheres, whose radii are about 0.4 of each atom's shortest bond and so grow with it, are Cr ±2.58 and ±2.50; As ±0.07 μB.", "This is the lowest state found from 15 collinear starts. On the structure relaxed from parallel spins, rougher runs with fewer k-points give the states these energies in meV per Cr, by the share of Cr–Cr pairs that are opposed: this order (half at 2.89 Å, all at 3.33 Å and all at 5.72 Å), −23; half at 2.89 Å, all at 3.33 Å and none at 5.72 Å, −19.7; all at 2.89 Å, all at 3.33 Å and none at 5.72 Å, −2.8; parallel, 0. With each relaxed and with the full k-points, this state lies 36 meV per Cr below parallel spins. The list leaves out further states, from +26 up.", "By our own fit to the orders' energies, the couplings compete. So a non-collinear order, which this search leaves out, may be lower.", "This order strains the crystal by up to 0.3% and shifts atoms by up to 0.04 Å, which is averaged out in the structure above.", "Band gap (BEEF-vdW): none, so it is a metal. The density of states at the Fermi level, averaged over about 0.1 eV, is 0.58 per eV per atom."], "on_the_method": {"caveats": ["By our own fit to the orders' energies, the couplings compete. So a non-collinear order, which this search leaves out, may be lower."]}}, "run_times": {"this_calculation": ["VASP, BEEF-vdW single point, 12 runs (8 atoms): from 48 s (200 k-points, light settings) to 4.6 min (360 k-points, spin-polarised) on 16 vCPUs, summing to 25 min.", "VASP, BEEF-vdW single point, 11 runs (16 atoms, spin-polarised): from 2.2 min (100 k-points, light settings) to 8.8 min (180 k-points) on 32 vCPUs, summing to 55 min.", "The learned potential PET-OMat, finite-difference Hessian to precondition DFT's relaxation, 5 runs: from 8 s to 14 s (both of those: 8 atoms) on 4 vCPUs (Intel Xeon), summing to 52 s.", "VASP, BEEF-vdW relaxation, 4 runs (8 atoms, spin-polarised): from 14 min (144 k-points, 4 steps) to 24 min (144 k-points, 7 steps) on 16 vCPUs (AMD EPYC), summing to 71 min.", "VASP, BEEF-vdW relaxation (16 atoms, 72 k-points, spin-polarised, 5 steps): 30 min on 32 vCPUs (AMD EPYC).", "VASP, BEEF-vdW single point with band energies (16 atoms, 180 k-points, bands at 153 k-points, spin-polarised): 23 min on 32 vCPUs (AMD EPYC).", "Together these used 83 vCPU-hours."]}}